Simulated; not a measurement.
{"formula": "MgTaTeO6", "space_group": "P-31c", "property": "orbital make-up of the electronic states", "method": {"name": "r²SCAN, with Löwdin's projections of the states", "program": "our DFT code", "known_error": "In our tests on 61 crystals, our DFT code and VASP agreed within 0.05 eV on a centre and 1 point on a share nine times in ten, but another choice of orbitals often changes a share by 10 to 60% of itself, and typically moves a centre by 0.1 eV, or by 0.3 for an early metal's d and 0.7 for a metal's p."}, "notes": ["Our DFT code projects the states on free atoms' orbitals, made orthogonal by Löwdin's method, and our own script averages over energy, so counts and shares are approximate.", "A shell's centre is the mean energy of the middle 80% of its filled states, over all its element's atoms, and its marks are the means around their 10% and 90% points. Its count includes its share of the bonds, so a formally empty shell has one too.", "What a shell has below the lowest energy that is counted, as in the 2s bands of N, O and F, is left out, so its count can be short.", "Energies are from the Fermi level, and states are counted down to −12 eV, or −17 for Te 5s. A shell may have gaps between its marks, so its centre is a mean and needn't be a level. Weight in a distant band can pull a mark far out, and the centre too.", "Densities of states are of both spins, and are converged to about 5%, except beside narrow peaks and in dips. Those at the Fermi level are averaged over about 0.1 eV, so beside a steep edge they take in its tail.", "The rest of the states lies in shells that aren't named, such as most elements' outer s, or in no orbital, as between the atoms. Most metals' empty p shells aren't projected on, so their neighbours' counts and shares take in part of that weight.", "These states are calculated without spin–orbit coupling, which would split Ta 5d and Te 5p.", "The remaining notes are on the crystal's structure and ground state.", "Without a U, r²SCAN can turn an insulating oxide or halide with moments into a metal.", "r²SCAN can give a metal moments that are too large, or that the real one lacks, and can choose the wrong order."], "caution": "The crystal's structure or ground state is in some doubt; see the notes after the results.", "structure": {"cell": {"a": 5.275, "c": 8.984}, "sites": [["Mg", "2b", 0, 0, 0], ["Ta", "2c", "1/3", "2/3", 0.25], ["Te", "2d", "2/3", "1/3", 0.25], ["O", "12i", 0.0063, 0.3514, 0.1322]], "relaxed_in": "r²SCAN", "starting_structure": "a calculated one from the Alexandria database"}, "values": {"filled_shells": {"Ta 5d": {"electrons_per_atom": 2.3, "centre_eV": -5.7, "lower_mark_eV": -7.9, "upper_mark_eV": -2.4}, "Te 5s": {"electrons_per_atom": 1.2, "centre_eV": -9.36, "lower_mark_eV": -12.0, "upper_mark_eV": -0.1}, "Te 5p": {"electrons_per_atom": 1.4, "centre_eV": -7.34, "lower_mark_eV": -8.0, "upper_mark_eV": -5.4}, "O 2p": {"electrons_per_atom": 5.0, "centre_eV": -4.62, "lower_mark_eV": -7.3, "upper_mark_eV": -2.8}}, "states_at_the_fermi_level_per_eV_per_atom": 0.069, "mean_states_per_eV_per_atom_in_ranges_from_the_fermi_level": {"−1.5 to 0 eV": 0.074, "−0.3 to 0 eV": 0.35, "0 to 0.3 eV": 0.09, "0 to 1.5 eV": 0.074}, "shares_at_the_fermi_level_percent": {"O 2p": 49, "Te 5s": 28, "Ta 5d": 16, "the rest": 6}, "states_at_the_fermi_level_per_eV_per_atom_of_its_element": {"Ta 5d": 0.1, "Te 5s": 0.17, "Te 5p": 0.001, "O 2p": 0.051}}, "ground_state": {"method": "r²SCAN", "program": "our DFT code", "energy_above_hull_meV_per_atom": 220, "magnetic_order": "ferromagnetic", "kind_of_order_is_decided_in_this_method": false}, "notes_on_the_results": {"notes": ["Within 1.5 eV of the Fermi level the density of states, per eV and atom and averaged over about 0.1 eV, is highest (0.48) at −0.15 eV. It stays above half of that from −0.28 to −0.03 eV. Within 1.5 eV of the Fermi level it is lowest (0.000) at +1.45 eV.", "The remaining notes are on the crystal's structure and ground state.", "The magnetic order is undecided, since a rougher run with opposed spins, which are slight within the atomic spheres, ended near or below parallel spins and wasn't followed up.", "By the formula's charges, its Te has a partly filled s shell, so in the real crystal those ions may split into two valences, and have no moments. In our tests the lowest forms of BaBiO₃, SrBiO₃ and BiO₂ had two Bi sites and no moments."]}, "run_times": {"this_property": ["Our DFT code, r²SCAN single point with density of states (18 atoms, 256 k-points, 1,800-point k-mesh for the density of states, spin-polarised): 56 s on 16 vCPUs (Intel Xeon)."]}}